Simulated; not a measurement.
{"property": "capture of carriers at a defect's level", "host": "silicon", "formula": "Si", "space_group": "Fd-3m", "defect": "Bi on a site of Si next to an interstitial C", "symbol": "Bi_Si–C_i", "level": "(0/-1)", "series": ["Capture at the levels of Bi_Si–C_i in silicon", "Capture at the (0/-1) level of Bi_Si in silicon, alone and with a neighbouring defect", "Capture at the (0/-1) level of C_i in silicon, alone and with a neighbouring defect"], "method": "Every value is calculated by DFT, and not measured, in our plane-wave PAW DFT code. Each is under its method's name: the screened hybrid HSE06; DD-r²SCAN, which is r²SCAN with a share of 1/ε∞ = 0.089 of unscreened exact exchange; the middle-range hybrid HISS; or plain r²SCAN, whose gap is too narrow. The cell has 216 sites, on r²SCAN's lattice, with a shifted 2×2×2 k-mesh and smooth cutoffs centred on 390 eV (HSE06, DD-r²SCAN, HISS and r²SCAN). Each charge's start came from a search of many sites, shapes and spins in r²SCAN and HSE06, on an earlier build. HSE06 relaxed those starts. To find two states that a downhill path joins, one charge's structure is then given the other charge and relaxed. Each method relaxed both states at those spins, and followed each along the line through the minima, with closed shells kept unpolarised. Lower electronic states were searched for at both minima's structures, and not at the other points. The points take a looser SCF tolerance than the default, which moved a test's energy by under 0.2 meV. Where the carrier leaves its orbital on the defect, the difference of the two curves is extended as a straight line. Levels have Kumagai and Oba's correction (Phys. Rev. B 89, 195205), and count from that method's own band edges. Cross-sections follow Alkauskas, Yan and Van de Walle (Phys. Rev. B 90, 075202), on each method's anharmonic curves. All take HSE06's electron–phonon coupling with the bands within 26 meV of the edge, uncorrected for the cell's charge, and a point charge's Sommerfeld factor at HSE06's harmonic mean mass. That analysis is by our own code. There is no spin–orbit coupling, dispersion term, vibrational entropy or narrowing of the gap by vibrations.", "lab_check": {"result": "This kind missed most of the marks that were set before it was compared with measurements. Only its levels passed. The figures are HSE06's, mostly for Si, Ge and GaN, and no gate oxide or silicon nitride was checked.", "levels": "Passed in HSE06 and DD-r²SCAN, and missed in the other two. 55 of 57 were found, and missed by 0.13 eV on average (10% of the gap), and by up to 0.67. DD-r²SCAN's missed by 0.13, HISS's by 0.18 and r²SCAN's by 0.28. Differences within a host missed by 0.14 eV, which is 90% of their mean size, though those over 0.2 eV had the right sign in 93% of pairs. The only three in oxides (Ga₂O₃ and ZnO) were all about 0.4 eV too shallow (34 to 71% of their depth). HSE06's gaps of GaN and AlN are 8% too narrow, and the other hybrids' 5 to 16% too wide. Oxides' gaps may be further off.", "relaxation_energies": "Missed. 20 were too large by 0.17 eV on average (53% of the measured mean), as an offset and not a factor, and the other hybrids' were larger still. In GaN about 0.07 eV of that comes from how the measured ones are defined. Changes within a host were good to 28%, and those over 0.1 eV had the right sign in 96% of pairs. Ten phonon energies were 37% too low, largely as they leave out the ions beyond the cell.", "light": "Missed. All 16 energies were too low, by 0.45 eV on average (17%; DD-r²SCAN's missed by 12% and HISS's by 11%) and by up to 1.3 in ZnO, though changes over 0.2 eV within a host all had the right sign. Ten widths in GaN were within 11% on average, but their order was unreliable.", "cross_sections": "Missed badly. 30 of 44 got a value. The 16 that release under three times their relaxation energy were off by a median factor of 10, and by up to 10⁵. The other 14 were off by a median factor of about 6,000, and by up to 10¹⁰ or more, nearly all too low, as were all 7 at attractive centres.", "barriers": "Missed. The cross-sections' own had a value for only 11, which missed by 0.02 eV on average, or as much as their size. Of the 16 classical barriers on the curves, 8 were under 0.1 eV, and the rest were 0.12 to 2.3 eV. So a high barrier or a small cross-section here doesn't show that the real capture is slow."}, "known_error": "A random sample, of 69 levels of 25 defects, was repeated in HSE06 in a cell about twice as large, at one k-point. In gaps over 2 eV the levels moved by 0.3% of the gap on average, the relaxation energies by 1.5% of their mean and the barriers by 5% of theirs. In narrower gaps those were 1.3%, 7% and 27%, the last mostly in a few cases. Cross-sections typically moved under twofold, but at worst by over 10⁵ (in Ge). By the later, fuller set of those repeats, about one in nine distances between the minima, and one in seven Huang–Rhys factors, moved by 10% or more. Searching 26 crossings in all coordinates changed their barriers by about 20% of their mean, and lowered 5 by over 0.1 eV. In a small cell, VASP's HSE06 repeated 172 sums of the two relaxation energies to 0.3% of their mean in the wider gaps, and to 0.5% in the narrower. In one more it ended in another electronic state, and was 55% higher. A barrier that rests on an extended curve is rough. Searching 61 defects again, with three times the random moves, found a lower state at 7 of their 183 stable charges (4%).", "definitions": "Q is the mass-weighted distance along the straight line from the higher charge's minimum (x = 0) to the lower's (x = 1). A charge's relaxation energy is its energy at the other's structure above its own minimum. Its phonon energy is from the cell's curvature along Q about that minimum, and its Huang–Rhys factor counts the phonons in its relaxation. A barrier on the curves is the least classical energy at which the two states meet, with the carrier at its band's edge. Tunnelling or a crossing off the line can make a real activation energy far lower, and a repulsive centre's field adds to it. Marcus's is (released − λ)²/4λ, for the mean relaxation energy λ, where the two are within twofold. A capture is inverted if it releases more than the final charge's relaxation energy. Light's energies are vertical ones, between the level and that band's edge. They're given where they lie in the gap and both charges keep the carrier on the defect, and don't show that it glows. A width is at half height, for a Gaussian. It takes one vibration along the line for all those in the cell, and so is narrower than they would give wherever soft and stiff ones both take part. A cross-section is for direct capture by many phonons alone, into one final structure, and is the coefficient over √(3kT/m), with the density-of-states mass. It leaves out capture through excited or hydrogen-like states, other vibrations, Auger capture and light, so a real one can be far larger. The carrier is taken to be in its band, though many oxides trap holes by themselves. A host's atom between the sites, with an empty site beside it, has sometimes just swung aside by about 1 Å, with its bonds whole. A small v is a vacancy.", "notes_with_values_in_HSE06_unless_they_name_another_method": ["Some of these results are doubtful; see the notes after them."], "band_gap_eV": {"HSE06": 1.14, "DD-r²SCAN": 1.15, "HISS": 1.42, "r²SCAN": 0.77}, "level_above_valence_band_eV": {"HSE06": 0.79, "DD-r²SCAN": 0.8, "HISS": 1.07, "r²SCAN": 0.55}, "distance_between_the_minima_u½Å": {"HSE06": 1.07, "DD-r²SCAN": 1.04, "HISS": 1.04, "r²SCAN": 0.99}, "longest_move_of_an_atom_Å": {"HSE06": 0.1, "DD-r²SCAN": 0.1, "HISS": 0.1, "r²SCAN": 0.09}, "states": [{"charge": 0, "net_spin_μB": 1, "structure_in_HSE06": "One Si lies between the sites, with 1 C at 1.90 Å and 4 Si at 2.33 to 2.93 Å. One Bi lies 0.40 Å from a 4-fold site of Si, with 4 Si at 2.64 to 3.19 Å. One C lies between the sites, with 3 Si at 1.81 to 1.90 Å. A 4-fold site of Si is empty, 1.25 Å from the Si, 1.96 Å from the Bi and 3.12 Å from the C. Of the host's other atoms, these have drawn apart: Si–Si from 2.36 to 3.20 Å.", "relaxation_energy_eV": {"HSE06": 0.1, "DD-r²SCAN": 0.1, "HISS": 0.12, "r²SCAN": 0.08}, "phonon_energy_meV": {"HSE06": 27, "DD-r²SCAN": 27, "HISS": 31, "r²SCAN": 26}, "Huang_Rhys_factor": {"HSE06": 3.7, "DD-r²SCAN": 3.5, "HISS": 4.0, "r²SCAN": 3.0}}, {"charge": -1, "net_spin_μB": 0, "structure_in_HSE06": "One Si lies between the sites, with 1 C at 1.83 Å and 4 Si at 2.32 to 2.85 Å. One Bi lies 0.42 Å from a 4-fold site of Si, with 4 Si at 2.65 to 3.19 Å. One C lies between the sites, with 3 Si at 1.78 to 1.83 Å. A 4-fold site of Si is empty, 1.29 Å from the Si, 1.94 Å from the Bi and 3.10 Å from the C. Of the host's other atoms, these have drawn apart: Si–Si from 2.36 to 3.15 Å.", "relaxation_energy_eV": {"HSE06": 0.1, "DD-r²SCAN": 0.09, "HISS": 0.12, "r²SCAN": 0.08}, "phonon_energy_meV": {"HSE06": 27, "DD-r²SCAN": 27, "HISS": 31, "r²SCAN": 26}, "Huang_Rhys_factor": {"HSE06": 3.6, "DD-r²SCAN": 3.4, "HISS": 3.9, "r²SCAN": 3.0}}], "electron_capture": {"reaction": "Bi_Si–C_i(0) + e⁻ → Bi_Si–C_i(-1)", "centre": "neutral", "energy_released_eV": {"HSE06": 0.35, "DD-r²SCAN": 0.35, "HISS": 0.35, "r²SCAN": 0.22}, "barrier_on_the_curves_eV": {"HSE06": 0.21, "DD-r²SCAN": 0.23, "HISS": 0.13, "r²SCAN": 0.08}, "Marcus's_barrier_eV": {"HSE06": 0.16, "DD-r²SCAN": 0.18, "HISS": 0.11, "r²SCAN": 0.07}, "emitted_light_eV": {"HSE06": 0.25, "DD-r²SCAN": 0.26, "HISS": 0.23, "r²SCAN": 0.14}, "its_width_at_0_K_eV": {"HSE06": 0.12, "DD-r²SCAN": 0.12, "HISS": 0.14, "r²SCAN": 0.1}, "absorbed_light_that_frees_the_carrier_eV": {"HSE06": 0.45, "DD-r²SCAN": 0.45, "HISS": 0.48, "r²SCAN": 0.3}, "doubts_on_the_cross_section": "In HSE06 the capture releases over three times its relaxation energy, where one vibration gives far too little, and other routes usually take over.", "direct_multiphonon_cross_section_at_300_K_cm²": {"HSE06": 1e-16, "DD-r²SCAN": 6.7e-17, "HISS": 3.8e-16, "r²SCAN": 1.5e-15}, "its_range_among_the_hybrids_in_decades": 0.8, "in_HSE06": {"coupling_eV_per_u½Å": 0.02, "coupling_taken_at": "Bi_Si–C_i(-1)", "Sommerfeld_factor_at_300_K": 1.0, "coefficient_at_300_K_cm³_per_s": 2.1e-09, "cross_section_cm²": {"150 K": 2.7e-17, "450 K": 2.6e-16}, "its_activation_energy_near_300_K_eV": 0.06}}, "hole_capture": {"reaction": "Bi_Si–C_i(-1) + h⁺ → Bi_Si–C_i(0)", "centre": "attractive", "energy_released_eV": {"HSE06": 0.79, "DD-r²SCAN": 0.8, "HISS": 1.07, "r²SCAN": 0.55}, "barrier_rests_on_an_extended_curve_in": "HSE06, DD-r²SCAN, HISS and r²SCAN", "barrier_on_the_curves_eV": {"HSE06": "1.3 to over 2.5, by where the extension begins", "DD-r²SCAN": "1.4 to over 2.5, by where the extension begins", "HISS": "2.1 to over 2.5, by where the extension begins", "r²SCAN": 1.02}, "Marcus's_barrier_eV": {"HSE06": 1.23, "DD-r²SCAN": 1.29, "HISS": 1.83, "r²SCAN": 0.73}, "emitted_light_eV": {"HSE06": 0.69, "DD-r²SCAN": 0.7, "HISS": 0.95, "r²SCAN": 0.47}, "its_width_at_0_K_eV": {"HSE06": 0.12, "DD-r²SCAN": 0.12, "HISS": 0.15, "r²SCAN": 0.11}, "absorbed_light_that_frees_the_carrier_eV": {"HSE06": 0.89, "DD-r²SCAN": 0.89, "HISS": 1.19, "r²SCAN": 0.63}, "doubts_on_the_cross_section": "An attractive centre often captures much faster through its hydrogen-like states.", "direct_multiphonon_cross_section_at_300_K_cm²": {"r²SCAN": 1.9e-21}, "in_HSE06": {"coupling_eV_per_u½Å": 0.02, "coupling_taken_at": "Bi_Si–C_i(0)", "Sommerfeld_factor_at_300_K": 6.9}}, "agreement_between_methods": {"the_level_lies": {"in the gap's upper half": "HSE06, DD-r²SCAN, HISS and r²SCAN"}, "the_electron's_capture_is": {"inverted": "HSE06, DD-r²SCAN, HISS and r²SCAN"}, "the_hole's_capture_is": {"inverted": "HSE06, DD-r²SCAN, HISS and r²SCAN"}, "range_of_λ_among_the_hybrids_as_percent_of_its_mean": 26}, "atoms_in_HSE06": {"orbital_that_takes_the_carrier": "By Löwdin's projections at x = 0.5 and one k-point, which can make like atoms differ, it has 42% on C1 (mostly p) and 8% on Si4 (mostly p), and 7% on the half of the atoms that is furthest from the defect.", "bonds_and_near_distances_that_change_most_Å_from_0_to_-1": ["Si1–C1 1.897 → 1.833", "Si3–C1 1.819 → 1.782", "Si4–Si1 2.423 → 2.460", "Si5–Si2 2.341 → 2.323", "Si11–Si2 2.348 → 2.332", "Si1–Si5 2.332 → 2.318"], "columns": "atom | place at x = 0, in Å from the defect's middle | move to x = 1, in Å | moments at x = 0 and 1, in μB", "nearest_atoms": ["C1 | -0.75 1.32 -1.97 | 0.04 -0.08 -0.04 | 0.41 0.00", "Si1 | -0.47 0.37 -0.35 | 0.02 0.00 -0.07 | 0.04 0.00", "Bi1 | 1.17 -1.41 1.73 | -0.01 0.02 -0.01 | 0.00 0.00", "Si2 | 0.34 2.76 -1.85 | -0.02 -0.06 -0.01 | 0.06 0.00", "Si3 | -1.55 0.79 -3.52 | 0.00 0.00 0.00 | 0.05 0.00", "Si4 | -1.33 1.14 1.78 | 0.03 -0.04 -0.01 | 0.04 0.00", "Si5 | 1.68 1.22 -0.70 | 0.01 0.03 0.03 | 0.04 0.00", "Si6 | -1.43 -1.69 -0.90 | 0.00 0.00 0.00 | 0.01 0.00", "Si7 | -0.01 -3.09 3.39 | 0.00 0.01 -0.01 | 0.00 0.00", "Si8 | 2.83 -3.06 0.52 | 0.00 0.01 0.00 | 0.00 0.00", "Si9 | 2.85 -0.22 3.40 | 0.00 0.00 0.00 | 0.00 0.00", "Si10 | -2.96 -0.50 -2.23 | 0.01 0.00 -0.01 | 0.01 0.00", "Si11 | -1.29 3.96 -0.66 | 0.03 -0.01 -0.03 | 0.04 0.00"]}, "curves_in_HSE06": {"columns": "x | Q in u½Å | the cell's energy in eV above its own minimum, of Bi_Si–C_i(0) | of Bi_Si–C_i(-1). Brackets mark a point that the curve leaves out, as one charge's electrons are changing their state there or before it, and a dash one that wasn't obtained.", "points": ["-5.38 | -5.75 | 2.571 | (3.141)", "-3.86 | -4.12 | 1.382 | 1.950", "-2.48 | -2.65 | 0.591 | 1.067", "-1.19 | -1.27 | 0.138 | 0.445", "0.00 | 0.00 | 0.000 | 0.097", "0.25 | 0.27 | 0.006 | 0.055", "0.50 | 0.53 | 0.025 | 0.025", "0.75 | 0.80 | 0.056 | 0.006", "1.00 | 1.07 | 0.099 | 0.000", "2.19 | 2.34 | 0.470 | 0.146", "3.41 | 3.64 | (1.102) | 0.609", "4.62 | 4.93 | (1.962) | 1.408", "5.87 | 6.26 | – | 2.609"]}, "host_crystal": {"primitive_cell_Å": ["0.0000 2.7221 -2.7221", "-2.7221 -2.7221 0.0000", "0.0000 2.7221 2.7221"], "supercell_matrix": [[-3, -6, -3], [-3, 0, 3], [-3, 0, -3]], "nearest_image_Å": 16.3, "means_over_directions_in_HSE06": {"optical_permittivity": 11.22, "static_permittivity": 11.2}, "masses_of_one_band_and_valley_in_HSE06": {"electron": {"density_of_states": 0.32, "harmonic_mean": 0.26}, "hole": {"density_of_states": 0.57, "harmonic_mean": 0.22}}}, "notes_on_the_results": {"notes_with_values_in_HSE06_unless_they_name_another_method": ["In HSE06, DD-r²SCAN and HISS the range of the hole's barrier includes an extension from a point at which two orbitals seem to mix, which tends to be too high."]}, "run_times": ["HSE06 relaxation and search for lower electronic states in our DFT code, 3 runs (217 atoms): 36 to 45 s each on one H100.", "HSE06 in our DFT code: both charges' relaxations, the points of both curves, and the searches for lower electronic states (217 atoms): 364 s on one H100.", "HSE06 relaxation of the perfect supercell, and band edges in the primitive cell, in our DFT code (216 atoms): 16 s on one H200.", "HSE06 electron–phonon couplings with the band edges in our DFT code (217 atoms): 358 s on one H100.", "DD-r²SCAN in our DFT code: both charges' relaxations, the points of both curves, and the searches for lower electronic states (217 atoms): 538 s on one H100.", "DD-r²SCAN relaxation of the perfect supercell, and band edges in the primitive cell, in our DFT code (216 atoms): 20 s on one H200.", "HISS in our DFT code: both charges' relaxations, the points of both curves, and the searches for lower electronic states (217 atoms): 420 s on one H100.", "HISS relaxation of the perfect supercell, and band edges in the primitive cell, in our DFT code (216 atoms): 29 s on one H200.", "r²SCAN in our DFT code: both charges' relaxations, the points of both curves, and the searches for lower electronic states (217 atoms): 3,259 s on 32 vCPUs (AMD EPYC 9755).", "r²SCAN relaxation of the perfect supercell, and band edges in the primitive cell, in our DFT code (216 atoms): 44 s on 32 vCPUs (AMD EPYC)."]}